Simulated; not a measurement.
{"formula": "Zr4AuC2", "space_group": "Cmcm", "property": "Bader charges", "method": {"name": "r²SCAN, with Bader's analysis of the density", "program": "our DFT code", "known_error": "In our tests on over 100 crystals, our DFT code's and VASP's mean charges of an element differed by 0.01 e in the median, and by about 0.3 e at most, in perchlorates, where our DFT code's match a calculation with all the electrons."}, "notes": ["Sites are numbered by element in the order of the structure's list, and are given only where an element's atoms differ by 0.05 e or more.", "A Bader charge is not an oxidation state: in a salt it's usually smaller, and in an alloy it also counts how the atoms share the space.", "Our own script averages the atoms' charges, and gives any maximum of the density on a bond between two like atoms of a non-metal or metalloid to those atoms.", "Electrons between the atoms, as in an electride, count as an atom's unless the density has a maximum there.", "The values leave out spin–orbit coupling."], "structure": {"cell": {"a": 3.411, "b": 11.42, "c": 12.07}, "sites": [["Zr", "4a", 0, 0, 0], ["Zr", "4c", 0, 0.4223, 0.25], ["Zr", "8f", 0, 0.2625, 0.6059], ["Au", "4c", 0, 0.1098, 0.25], ["C", "8f", 0, 0.364, 0.059]], "relaxed_in": "r²SCAN", "starting_structure": "a calculated one from the Alexandria database"}, "values": {"mean_charges_e": {"Zr": 1.63, "Au": -2.13, "C": -2.19}, "charges_of_unlike_sites_e": {"Zr1": 1.83, "Zr2": 1.32, "Zr3": 1.68}, "mean_basin_volumes_Å3": {"Zr": 14.3, "Au": 28.8, "C": 15.8}}, "ground_state": {"method": "r²SCAN", "program": "our DFT code", "energy_above_hull_meV_per_atom": 38, "magnetic_order": "none"}, "run_times": {"this_property": ["Our DFT code, r²SCAN single point with Bader charges (14 atoms, 450 k-points): 16 s on 16 vCPUs (AMD EPYC)."]}}